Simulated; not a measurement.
{"material": "amorphous SiO₂/largely crystalline HfO₂ with an oxide layer of 75% Ce and 25% Dy", "family": "dipole layers between amorphous silica and largely crystalline hafnia", "design": {"dopant": "Ce", "codopant": "Dy", "share": 25}, "added_cations_1e14_per_cm2": {"Ce": 5.44, "Dy": 1.81}, "method": "Learned potentials made this structure. NEP89 quenched the two films, and PET-MAD relaxed them, and then, with every mass set to 25 u, melted the middle of the stack at 5000 K, held it at 3200 K for 4.5 ps, cooled it to 1400 K in 9 ps and then to 100 K, and relaxed it. r²SCAN in our DFT code at 500 eV (PAW, Γ point, dipole correction) then relaxed it for up to 12 steps, towards 0.12 eV/Å. Atoms tagged 0 stayed where the potentials put them, and those tagged 2 moved as one body. The undoped stacks' and crystalline oxides' values were calculated beforehand in our DFT code, with the same PAW files. A threshold shift is the vacuum step of a blank, which is the same stack with a layer of HfO₂, less this stack's. The learned potential is poor for open 4f shells, so it melted Y in place of Dy, and only the DFT relaxation tells the two apart. There Dy is trivalent, with its 4f electrons held in the core, so their levels are left out of the gap.", "check_against_measurements": "This method missed its check: for six elements, differences between mean shifts were 0.32 V off, where 0.25 was allowed and predicting no change gives 0.44. That supports a large change's direction, and not its size. The other quantities are unchecked. No measured shift was compared for Ce. Measured with Dy alone, in other stacks: about −0.25 V from a 1 nm cap, of which an unknown share reached the interface (Van Elshocht et al., Journal of Vacuum Science and Technology B 27, 209, 2009).", "limits": "There is no silicon channel, gate metal or fixed charge, and the layer was put at the interface by hand. The potentials have no explicit long-range electrostatics. PET-MAD's energies favour large dipoles more than r²SCAN's do, so it probably exaggerates differences between layers. The slab's free faces can set its gap. The melt's height is fixed by an assumed volume for each oxide, which the added thickness mostly repeats.", "note": "This is one small glass. Its step scatters from glass to glass by 0.6 to 1.2 V, depending on the layer, so only the mean of many is a prediction. A state's shares are as our DFT code divides it among the atoms, and another division would give other shares.", "caution": "Some of these results are doubtful; see the notes after them.", "zero_of_the_shifts": "The blank only adds HfO₂ to HfO₂, which should shift nothing, yet its vacuum step lies 0.26 ± 0.05 V from that of the stack with no layer, for an unknown cause. So the zero of these shifts is unsure by about that much, and those from the blank were mostly more negative than the measured ones.", "threshold_shift_of_all_cells_V": {"mean": -0.391, "standard_error": 0.057, "cells": 126, "mean_from_the_stack_with_no_layer": -0.13}, "r2SCAN": {"vacuum_step_hafnia_less_silica_eV": 0.133, "slab_gap_eV": 1.362, "highest_filled_state_shares": {"Si": 0.0, "O": 0.95, "Hf": 0.05, "Ce": 0.0, "Dy": 0.0}, "lowest_empty_state_shares": {"Si": 0.0, "O": 0.04, "Hf": 0.0, "Ce": 0.96, "Dy": 0.0}, "threshold_shift_V": -1.738, "largest_force_left_eV_per_angstrom": 0.102, "dopants": {"Ce": {"effective_coordination_number": 4.28, "oxygen_bond_angstrom": 2.187, "share_of_its_oxygens_on_Si": 0.29, "share_of_its_oxygens_on_Hf": 0.62}, "Dy": {"effective_coordination_number": 5.18, "oxygen_bond_angstrom": 2.291, "share_of_its_oxygens_on_Si": 0.54, "share_of_its_oxygens_on_Hf": 0.54}}, "Si_O_Si_bridges": 41, "oxygens_on_one_Si": 14, "O_O_bonds": 0}, "structure_from_the_learned_potentials": {"cell_angstrom": [10.5, 10.5, 30.0], "elements": "Si Si O O Si O O Si O Si Si Si O O O O Si Si O O O O Si O O O O O Si O Si O O O O O Si O Si O Si O O O O O O O O O Si O Si Si Si Si O Si O O O O O Si Si O O O O O O Si O Hf O Hf O O O O O O O O O Hf O Hf Hf O O O O O O Hf Hf O Hf Hf O O O O O O Hf Hf O Hf Hf Hf O O Hf O Hf O O Hf O Hf O O Hf Hf O Hf O O O O O O Hf O O O O Hf O Hf O O Ce O Dy O O O Ce Ce O Ce Ce O O O O Dy Ce O O O O O O", "tags": "01100001000110100010110101011010010101101011100000010111000111101101010122212111112121121221121211112112222111212221222222221211222111221122111111111111111111111111111", "positions_angstrom": [[4.136, 7.156, 6.591], [6.685, 2.408, 12.301], [7.481, 2.146, 10.888], [8.192, 3.64, 8.91], [0.783, 10.255, 6.243], [3.46, 0.611, 9.276], [5.888, 6.121, 8.81], [7.619, 3.367, 14.954], [10.328, 5.417, 8.188], [1.398, 2.364, 6.737], [1.23, 7.497, 6.162], [6.82, 6.251, 14.428], [9.542, 5.855, 11.983], [1.045, 3.868, 6.313], [1.846, 3.736, 9.536], [9.166, 0.664, 9.108], [3.33, 0.616, 7.668], [4.938, 7.411, 9.207], [9.925, 9.044, 18.845], [4.761, 0.127, 7.129], [5.712, 8.874, 12.785], [4.919, 9.277, 18.604], [5.347, 4.935, 7.788], [3.002, 10.471, 11.89], [4.253, 4.158, 8.697], [2.385, 6.837, 19.268], [7.31, 9.97, 7.344], [1.368, 6.408, 10.121], [9.08, 7.295, 11.387], [4.71, 5.647, 6.472], [8.614, 2.255, 9.788], [0.608, 2.029, 8.118], [0.932, 1.259, 5.608], [1.397, 1.311, 10.57], [3.703, 7.352, 8.15], [7.868, 2.739, 13.391], [5.804, 9.42, 7.413], [5.971, 6.438, 15.772], [3.66, 1.196, 14.967], [8.168, 1.87, 6.963], [0.838, 2.497, 9.646], [9.794, 10.191, 6.84], [7.069, 10.372, 14.631], [5.668, 3.64, 12.388], [1.637, 4.624, 12.356], [0.265, 6.257, 5.719], [1.03, 7.616, 7.792], [5.348, 8.243, 6.345], [2.071, 10.156, 7.262], [5.714, 8.797, 8.916], [7.937, 3.423, 7.336], [5.961, 1.0, 12.518], [8.584, 0.428, 7.587], [3.021, 1.043, 10.75], [3.384, 3.9, 9.994], [2.057, 5.994, 11.52], [6.418, 3.913, 7.159], [10.377, 4.962, 6.626], [2.784, 7.264, 5.735], [3.522, 5.16, 11.027], [1.208, 9.105, 14.245], [9.98, 2.852, 10.486], [2.179, 0.928, 15.562], [0.256, 6.779, 8.957], [5.996, 7.505, 11.978], [7.444, 7.415, 11.295], [2.973, 2.084, 7.038], [9.545, 7.443, 9.773], [0.846, 8.879, 5.392], [2.39, 7.209, 12.482], [8.918, 4.305, 6.381], [5.856, 10.281, 13.587], [3.475, 0.275, 24.544], [10.095, 7.272, 23.08], [5.961, 2.023, 22.78], [8.733, 5.426, 20.329], [5.959, 5.522, 22.787], [5.036, 5.486, 18.567], [6.384, 2.114, 18.603], [7.667, 3.792, 20.666], [8.756, 0.965, 18.578], [7.824, 7.448, 14.098], [0.71, 9.021, 22.788], [9.643, 7.248, 20.934], [0.708, 5.523, 22.793], [1.816, 4.962, 15.912], [3.82, 8.855, 16.191], [2.182, 2.023, 24.172], [3.811, 5.793, 20.069], [8.724, 3.771, 24.549], [8.684, 2.028, 22.585], [4.79, 7.342, 20.976], [4.656, 0.504, 20.971], [3.437, 2.03, 22.588], [7.116, 8.075, 19.852], [10.095, 3.773, 23.077], [0.214, 0.524, 18.983], [1.771, 9.887, 18.217], [0.263, 1.779, 15.536], [6.716, 2.126, 20.562], [5.96, 9.022, 22.785], [1.375, 1.869, 19.997], [8.796, 2.64, 15.772], [3.436, 9.021, 22.592], [3.473, 3.772, 24.547], [8.682, 5.522, 22.592], [2.181, 5.521, 24.177], [5.546, 9.204, 20.449], [0.498, 2.15, 17.588], [8.779, 9.098, 20.484], [2.181, 9.021, 24.175], [3.314, 2.111, 20.49], [8.724, 0.275, 24.539], [8.722, 7.272, 24.55], [7.43, 9.021, 24.173], [0.598, 5.249, 17.575], [10.098, 0.273, 23.072], [6.282, 3.771, 24.598], [3.432, 5.522, 22.59], [7.432, 2.023, 24.169], [3.472, 7.272, 24.545], [4.848, 0.273, 23.074], [6.285, 0.274, 24.598], [1.032, 3.771, 24.604], [1.117, 3.691, 18.78], [7.43, 5.521, 24.175], [0.128, 1.452, 13.457], [3.835, 4.152, 13.045], [1.035, 0.274, 24.598], [1.032, 7.274, 24.608], [6.282, 7.273, 24.601], [1.944, 6.959, 16.052], [9.708, 8.606, 12.152], [2.76, 3.832, 17.166], [4.844, 3.772, 23.073], [8.684, 9.019, 22.59], [4.981, 3.356, 20.892], [3.748, 1.605, 18.647], [0.71, 2.024, 22.785], [4.845, 7.27, 23.074], [7.463, 9.047, 16.962], [3.581, 10.354, 17.578], [5.752, 6.3, 13.108], [10.326, 4.33, 20.19], [0.801, 7.526, 18.014], [4.585, 1.241, 16.306], [4.886, 3.326, 17.511], [8.108, 5.985, 18.525], [6.277, 3.104, 15.757], [3.588, 2.505, 14.015], [0.831, 10.072, 12.569], [9.01, 8.864, 15.121], [4.318, 10.428, 14.157], [3.196, 7.887, 14.571], [7.523, 0.856, 17.008], [7.167, 0.024, 20.705], [10.059, 0.134, 20.921], [3.402, 5.313, 14.543], [9.85, 7.585, 16.388], [10.08, 3.952, 12.881], [6.595, 7.224, 17.783], [3.67, 2.574, 10.936], [9.656, 0.193, 16.083], [2.736, 4.048, 19.95], [0.57, 3.801, 14.852], [4.836, 7.398, 10.82], [7.808, 4.933, 14.529]]}, "structure_after_r2SCAN": {"cell_angstrom": [10.5, 10.5, 30.0], "elements": "Si Si O O Si O O Si O Si Si Si O O O O Si Si O O O O Si O O O O O Si O Si O O O O O Si O Si O Si O O O O O O O O O Si O Si Si Si Si O Si O O O O O Si Si O O O O O O Si O Hf O Hf O O O O O O O O O Hf O Hf Hf O O O O O O Hf Hf O Hf Hf O O O O O O Hf Hf O Hf Hf Hf O O Hf O Hf O O Hf O Hf O O Hf Hf O Hf O O O O O O Hf O O O O Hf O Hf O O Ce O Dy O O O Ce Ce O Ce Ce O O O O Dy Ce O O O O O O", "tags": "01100001000110100010110101011010010101101011100000010111000111101101010122212111112121121221121211112112222111212221222222221211222111221122111111111111111111111111111", "positions_angstrom": [[4.136, 7.156, 6.591], [6.635, 2.269, 12.238], [7.425, 2.075, 10.812], [8.192, 3.64, 8.91], [0.783, 10.255, 6.243], [3.46, 0.611, 9.276], [5.888, 6.121, 8.81], [7.557, 3.235, 14.87], [10.328, 5.417, 8.188], [1.398, 2.364, 6.737], [1.23, 7.497, 6.162], [6.859, 6.103, 14.32], [9.532, 5.857, 11.933], [1.045, 3.868, 6.313], [1.838, 3.729, 9.51], [9.166, 0.664, 9.108], [3.33, 0.616, 7.668], [4.938, 7.411, 9.207], [9.859, 8.922, 18.744], [4.761, 0.127, 7.129], [5.626, 8.724, 12.831], [4.893, 9.228, 18.52], [5.347, 4.935, 7.788], [2.966, 10.412, 11.846], [4.253, 4.158, 8.697], [2.326, 6.697, 19.218], [7.31, 9.97, 7.344], [1.373, 6.376, 10.088], [9.043, 7.292, 11.363], [4.71, 5.647, 6.472], [8.602, 2.244, 9.775], [0.608, 2.029, 8.118], [0.932, 1.259, 5.608], [1.383, 1.313, 10.562], [3.703, 7.352, 8.15], [7.814, 2.552, 13.334], [5.804, 9.42, 7.413], [6.043, 6.262, 15.681], [3.594, 1.125, 14.906], [8.168, 1.87, 6.963], [0.821, 2.503, 9.65], [9.794, 10.191, 6.84], [7.007, 10.292, 14.56], [5.641, 3.516, 12.339], [1.567, 4.562, 12.31], [0.265, 6.257, 5.719], [1.03, 7.616, 7.792], [5.348, 8.243, 6.345], [2.071, 10.156, 7.262], [5.714, 8.797, 8.916], [7.937, 3.423, 7.336], [5.916, 0.846, 12.399], [8.584, 0.428, 7.587], [3.001, 1.021, 10.748], [3.372, 3.884, 9.984], [2.006, 5.934, 11.504], [6.418, 3.913, 7.159], [10.377, 4.962, 6.626], [2.784, 7.264, 5.735], [3.497, 5.129, 11.031], [1.12, 9.03, 14.185], [9.958, 2.844, 10.486], [2.112, 0.838, 15.479], [0.256, 6.779, 8.957], [5.976, 7.41, 11.958], [7.406, 7.395, 11.228], [2.973, 2.084, 7.038], [9.55, 7.465, 9.758], [0.846, 8.879, 5.392], [2.325, 7.16, 12.452], [8.918, 4.305, 6.381], [5.785, 10.183, 13.536], [3.395, 0.146, 24.451], [10.014, 7.144, 22.987], [5.881, 1.894, 22.687], [8.646, 5.296, 20.262], [5.878, 5.393, 22.694], [4.963, 5.386, 18.487], [6.321, 1.977, 18.511], [7.601, 3.648, 20.576], [8.698, 0.844, 18.532], [7.828, 7.315, 13.961], [0.629, 8.892, 22.695], [9.57, 7.118, 20.828], [0.627, 5.394, 22.701], [1.77, 4.874, 15.86], [3.834, 8.778, 16.132], [2.102, 1.895, 24.079], [3.746, 5.663, 20.018], [8.643, 3.643, 24.456], [8.604, 1.899, 22.492], [4.733, 7.22, 20.871], [4.59, 0.382, 20.873], [3.357, 1.901, 22.495], [7.051, 7.959, 19.743], [10.014, 3.644, 22.984], [0.159, 0.399, 18.904], [1.726, 9.76, 18.133], [0.188, 1.699, 15.503], [6.646, 1.985, 20.49], [5.879, 8.893, 22.692], [1.315, 1.753, 19.9], [8.709, 2.518, 15.724], [3.355, 8.892, 22.499], [3.392, 3.643, 24.454], [8.601, 5.393, 22.499], [2.1, 5.392, 24.084], [5.482, 9.086, 20.379], [0.423, 2.042, 17.514], [8.717, 8.966, 20.398], [2.1, 8.892, 24.082], [3.25, 1.995, 20.415], [8.643, 0.146, 24.446], [8.642, 7.144, 24.457], [7.35, 8.892, 24.08], [0.554, 5.139, 17.485], [10.018, 0.144, 22.979], [6.202, 3.642, 24.505], [3.352, 5.393, 22.497], [7.351, 1.895, 24.076], [3.392, 7.143, 24.452], [4.767, 0.144, 22.981], [6.204, 0.146, 24.505], [0.952, 3.642, 24.511], [1.053, 3.579, 18.713], [7.349, 5.392, 24.082], [0.06, 1.378, 13.402], [3.821, 4.081, 13.012], [0.954, 0.145, 24.505], [0.952, 7.146, 24.515], [6.201, 7.144, 24.508], [1.91, 6.882, 15.99], [9.633, 8.601, 12.145], [2.708, 3.707, 17.067], [4.764, 3.643, 22.98], [8.604, 8.89, 22.497], [4.914, 3.23, 20.79], [3.694, 1.515, 18.559], [0.63, 1.896, 22.692], [4.764, 7.142, 22.981], [7.41, 8.948, 16.855], [3.53, 10.279, 17.524], [5.768, 6.142, 13.017], [10.249, 4.232, 20.077], [0.728, 7.415, 17.948], [4.536, 1.17, 16.23], [4.84, 3.243, 17.454], [8.036, 5.842, 18.445], [6.175, 3.099, 15.627], [3.525, 2.428, 13.95], [0.79, 10.06, 12.53], [8.979, 8.756, 15.029], [4.253, 10.363, 14.094], [3.131, 7.827, 14.532], [7.436, 0.694, 16.974], [7.105, -0.107, 20.616], [10.012, -0.008, 20.822], [3.364, 5.255, 14.481], [9.787, 7.442, 16.299], [9.986, 3.952, 12.883], [6.529, 7.091, 17.713], [3.642, 2.556, 10.926], [9.612, 0.091, 16.006], [2.662, 3.927, 19.874], [0.507, 3.728, 14.803], [4.802, 7.368, 10.808], [7.86, 4.778, 14.362]]}, "notes_on_the_results": {"known_limit": "Where our DFT code holds a lanthanide's 4f shell in the core, it uses pslibrary's PAW files with an added f projector. That projector was set by agreement with VASP, so a repeat in VASP isn't wholly independent. "}, "run_times": ["melt and quench of 2 cells with the learned potential PET-MAD, 64 runs (167 atoms): 2,269 to 6,037 s each on 4 vCPUs (AMD EPYC, Intel Xeon).", "r²SCAN relaxation in our DFT code, 127 runs (167 atoms): 453 to 4,989 s each on 16 vCPUs (AMD EPYC, Intel Xeon).", "HSE06 single point in our DFT code, 4 runs (167 atoms): 740 to 1,771 s each on 16 vCPUs (Intel Xeon).", "r²SCAN relaxation in our DFT code, with no result as it passed its time limit: 21,604 s on 16 vCPUs (Intel Xeon)."]}